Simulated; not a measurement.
{"formula": "CuIn2S3Cl", "space_group": "R-3m", "property": "relaxed structure and formation energy", "method": {"name": "r²SCAN", "program": "dft", "known_error": "On compounds other than oxides and halides in our tests, it missed measured formation enthalpies by 0.06 eV per atom and volumes by 1.6% on average. Its competing phases and elements may have used any of our builds. Put on one zero, their energies agreed within 0.13 meV per atom in nine of ten, but about one magnetic run in fifty ended in another state."}, "notes": ["A learned potential took the relaxation's first steps, and DFT finished it. No distortion of lower symmetry was looked for, except any that an order of spins or orbitals brings, so the crystal may be unstable against one.", "The hull is built from a list of measured and predicted phases of these elements, in the same method. Most of those were relaxed by a learned potential and then loosely by DFT, which in a few left the potential's cell as it was.", "In our tests the cohesive energies of 22 transition metals missed by 0.4 eV per atom on average, and a compound carries its elements' errors in proportion.", "A label such as In1 counts that element's sites, in the structure's order.", "Our list of phases has no other structure of this formula, so none was compared.", "r²SCAN puts Cu's and Ag's filled d levels too high, so such a compound's gap is typically 0.6 to 1.1 eV too narrow, and can close."], "caution": "Some of these results are doubtful; see the notes after them.", "values": {"formation_energy_eV_per_atom": -0.802, "energy_above_hull_meV_per_atom": 16, "cohesive_energy_eV_per_atom": 3.49, "band_gap_eV": 0.65, "gap_is_direct": false, "least_direct_gap_eV": 0.73, "density_g_per_cm3": 4.64, "volume_Å3_per_atom": 21.71, "magnetic_order": "none", "dimensions_of_bonding": 3, "is_polar": false, "nearest_neighbours_Å": {"Cu–S": 2.26, "In–S": 2.57, "In–Cl": 2.72}, "neighbours": {"Cu": "3 S at 2.26 Å and 1 Cl at 3.05 Å [CuS₃ trigonal plane]", "In1": "6 S at 2.66 Å [InS₆ octahedron, angles 85 to 95°]", "In2": "4 S at 2.57 Å and 2 Cl at 2.72 Å [InS₄Cl₂ octahedron]", "S": "1 Cu at 2.26 Å and 3 In (2 at 2.57 and 1 at 2.66 Å)", "Cl": "3 In at 2.72 Å and 1 Cu at 3.05 Å"}, "shortest_distances_of_other_pairs_Å": {"Cu–Cu": 3.07, "In–In": 3.75}, "lowest_mixture_of_other_formulas": [{"formula": "CuInS2", "space_group": "I-42d", "share_of_atoms": 0.476, "formation_energy_eV_per_atom": -0.64, "structure_is_from": "the Materials Project"}, {"formula": "CuIn5S8", "space_group": "F-43m", "share_of_atoms": 0.333, "formation_energy_eV_per_atom": -0.738, "structure_is_from": "the Materials Project"}, {"formula": "InCl3", "space_group": "C2/m", "share_of_atoms": 0.191, "formation_energy_eV_per_atom": -1.399, "structure_is_by_analogy": true}], "energy_above_that_mixture_meV_per_atom": 16}, "structure": {"cell": {"a": 7.5, "c": 18.723}, "sites": [["Cu", "6c", 0, 0, 0.418], ["In", "3a", 0, 0, 0], ["In", "9d", 0.5, 0, 0.5], ["S", "18h", 0.1595, 0.8405, 0.0887], ["Cl", "6c", 0, 0, 0.2549]], "relaxed_in": "r²SCAN", "before_relaxation": {"source": "a calculated one, made by putting other elements into a structure from the Materials Project or the Crystallography Open Database and relaxing it with the learned potential PET-OMat", "space_group": "R-3m", "cell": {"a": 7.555, "c": 19.07}, "sites": [["Cu", "6c", 0, 0, 0.4228], ["In", "3a", 0, 0, 0], ["In", "9d", 0.5, 0, 0.5], ["S", "18h", 0.1596, 0.8404, 0.0892], ["Cl", "6c", 0, 0, 0.2536]]}}, "notes_on_the_results": {"notes": ["With a gap as narrow as this crystal's, r²SCAN can put the wrong valley lowest, as it does in Ge.", "Through its 3 S and 1 Cl, Cu shares corners with 12 In. Through its 6 S, In1 shares edges with 6 In, and corners with 6 Cu. Through its 4 S and 2 Cl, In2 shares edges with 6 In, and corners with 6 Cu.", "The formation energy is relative to fcc Cu, tetragonal In, orthorhombic S₈ and Cl₂ molecules.", "No moments survive from a start with parallel spins.", "The band gap is indirect, from the zone-boundary point k = (0.5, 0, 0.5) to Γ. The least direct gap lies at Γ. Here k is in the reciprocal axes of the conventional cell."]}, "run_times": {"relaxation_and_ground_state": ["r²SCAN single point, 3 runs (14 atoms): from 5 s (3×3×3 k-mesh, spin-polarised) to 23 s (128 k-points) on 4 vCPUs, summing to 35 s.", "r²SCAN relaxation (14 atoms, 4×4×4 k-mesh, 6 steps): 13 s on 4 vCPUs (AMD EPYC).", "r²SCAN single point with band energies (14 atoms, 108 k-points, bands at 61 k-points): 10 s on 16 vCPUs (Intel Xeon).", "r²SCAN single point with band energies (14 atoms, 108 k-points, bands at 19 k-points): 9 s on 4 vCPUs (AMD EPYC).", "Together these used 6.5 vCPU-minutes."]}}